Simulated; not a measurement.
{"formula": "Ca2Gd2NiMnO8", "space_group": "Cm", "property": "band gap", "method": {"name": "HSE06, without phonons or spin–orbit coupling", "program": "dft", "known_error": "In our tests on 44 magnetic insulators of 3d metals, HSE06 missed the measured gap, mostly an edge of absorption, by 0.7 eV on average, and was usually too wide."}, "notes": ["Excitations within a partly filled d shell can absorb light far below this gap.", "HSE06 with spin–orbit coupling isn't set up here for magnets.", "Coordinates of k are in the reciprocal axes of the conventional cell.", "The remaining notes are on the crystal's structure and ground state.", "r²SCAN+U can choose the wrong magnetic order, or give one to a crystal that really has none."], "values": {"band_gap_eV": 2.79, "gap_type": "direct", "valence_top_at": "zone-boundary point k = (0, 0, 0.5)", "conduction_bottom_at": "zone-boundary point k = (0, 0, 0.5)", "least_direct_gap_eV": 2.79, "band_gap_with_spin_orbit_eV": null, "sizes_of_the_largest_moments_within_atomic_spheres_μB": {"Gd": 6.87, "Mn": 2.65, "Ni": 1.65}}, "structure": {"cell": {"a": 11.663, "b": 5.258, "c": 5.509, "beta": 90.5}, "sites": [["Ca", "2a", 0, 0, 0], ["Ca", "2a", 0.2113, 0, 0.5106], ["Gd", "2a", 0.494, 0, 0.4621], ["Gd", "2a", 0.7176, 0, 0.9702], ["Ni", "2a", 0.3555, 0, 0.9849], ["Mn", "2a", 0.857, 0, 0.4854], ["O", "2a", 0.0185, 0, 0.4297], ["O", "2a", 0.1837, 0, 0.9255], ["O", "2a", 0.5353, 0, 0.0585], ["O", "2a", 0.685, 0, 0.5508], ["O", "4b", 0.3358, 0.2542, 0.2468], ["O", "4b", 0.3764, 0.2538, 0.7247]], "relaxed_in": "r²SCAN+U (U = 2.4 eV on Ni and 1.7 eV on Mn)", "starting_structure": "a calculated one from the Materials Project"}, "ground_state": {"method": "r²SCAN+U", "program": "dft", "energy_above_hull_meV_per_atom": 44, "band_gap_eV": 1.84, "magnetic_order": "ferrimagnetic"}, "notes_on_the_results": {"notes": ["Both edges belong to the majority spin.", "The conduction bands are as low at a point near k = (0.09, 0, −0.26), to within 0.01 eV."]}, "run_times": {"this_property": ["HSE06 single point with band energies (14 atoms, 48 k-points, bands at 6 k-points, spin-polarised): 92 s on 16 vCPUs (Intel Xeon)."]}}